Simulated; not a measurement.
{"formula": "RbK2AmV2O8", "space_group": "P-3m1", "property": "electric field gradients and quadrupole couplings", "method": {"name": "r²SCAN", "program": "dft", "known_error": "In our tests on 74 crystals, none a known magnet or with a U, 83 quadrupole couplings lay typically 10% from the measured ones, but small ones can be far off, and in four salts with nearly degenerate d orbitals Fe's Mössbauer splittings were mostly 1.6 to 3 times too large."}, "notes": ["The gradients are for atoms at rest. Vzz is the tensor's principal value of largest size. A coupling is the size of eQVzz/h, for the isotope's tabulated quadrupole moment Q (Stone, IAEA, INDC(NDS)-0833, 2021). A site's number counts its element's sites in the structure's order.", "Spin–orbit coupling is left out, which can move the gradients at and beside Am. In our tests it moved some heavy elements' by next to nothing, and Bi's in Bi₂Se₃ by over half.", "The gradients are those of the magnetic state, whose order, uneven filling of the orbitals or slight distortion can give a site a gradient or an asymmetry that the structure's symmetry forbids. Where it makes a site's atoms differ, the largest is given. An NQR line leaves out the hyperfine field of that order, which would split it.", "The remaining notes are on the crystal's structure and ground state.", "Nearly all the compounds of Am from which the hull is built are copies of like elements' compounds, so a missing competing phase is likelier than usual.", "A partly filled 5f shell has several states in r²SCAN, and a calculation can end in one that is up to 0.1 eV per atom above the lowest, with another gap and another ranking of the magnetic orders. In our tests against measurement, r²SCAN bound trivalent americium too weakly, by about 0.8 eV for each Am atom, and tetravalent by 0.4. So it can make americium divalent where it really isn't.", "The ground state's moments on americium are the spins alone, without the orbital moments that spin–orbit coupling brings. In trivalent americium, the usual kind, the orbital moment cancels the spin, so americium may really have no moment.", "r²SCAN puts the filled 5f levels of americium too high and the empty ones too low, so the real gap may be much wider than r²SCAN's, as it was by 1.5 to 2 eV in our tests of three dioxides.", "The ground state's two gaps alone don't show whether spin–orbit coupling has inverted the bands.", "With spin–orbit coupling a gap in r²SCAN is usually too narrow, unless the bands are inverted, so it needn't be nearer the real one than the gap without.", "r²SCAN can choose the wrong magnetic order, or give one to a crystal that really has none."], "caution": "Some of these results are doubtful; see the notes after them.", "values": {"sites": {"Rb": {"Vzz_1e21_V_per_m2": -2.65, "asymmetry": 0.0, "isotope": "87Rb", "quadrupole_coupling_size_MHz": 8.57, "highest_NQR_line_MHz": 4.28}, "K": {"Vzz_1e21_V_per_m2": -1.0, "asymmetry": 0.0, "isotope": "39K", "quadrupole_coupling_size_MHz": 1.45, "highest_NQR_line_MHz": 0.726}, "Am": {"Vzz_1e21_V_per_m2": null}, "V": {"Vzz_1e21_V_per_m2": -2.64, "asymmetry": 0.0, "Vzz_axis": "along c (towards a neighbouring O)", "isotope": "51V", "quadrupole_coupling_size_MHz": 3.32, "highest_NQR_line_MHz": 0.712}, "O1": {"Vzz_1e21_V_per_m2": 0.29, "asymmetry": 0.0, "isotope": "17O", "quadrupole_coupling_size_MHz": 0.179, "highest_NQR_line_MHz": 0.054}, "O2": {"Vzz_1e21_V_per_m2": -1.85, "asymmetry": 0.98, "isotope": "17O", "quadrupole_coupling_size_MHz": 1.15, "highest_NQR_line_MHz": 0.304}}}, "structure": {"cell": {"a": 6.045, "c": 7.653}, "sites": [["Rb", "1a", 0, 0, 0], ["K", "2d", "1/3", "2/3", 0.312], ["Am", "1b", 0, 0, 0.5], ["V", "2d", "1/3", "2/3", 0.7595], ["O", "2d", "1/3", "2/3", 0.975], ["O", "6i", 0.1783, 0.8217, 0.6787]], "relaxed_in": "r²SCAN", "starting_structure": "a guess, made by putting other elements into another crystal's structure, with its cell estimated from like compounds, by learned potentials and a fit to DFT's volumes"}, "ground_state": {"method": "r²SCAN", "program": "dft", "energy_above_hull_meV_per_atom": 11, "magnetic_order": "ferromagnetic", "kind_of_order_is_decided_in_this_method": false}, "notes_on_the_results": {"notes": ["In 10²¹ V/m², Vzz comes out as −6.45 (asymmetry 0.00) at Am. That isn't given as a value, since the f shell may be partly filled, and this calculation can't be relied on for which of its orbitals are filled.", "By Löwdin's projections, V's d orbitals hold 3.32 electrons, and dxy + dx²−y² − (dxz + dyz)/2 − dz² is −0.14, with z along the axis of Vzz. These counts move charge from anions to cations, so they compare only between sites with like neighbours, and to about 0.03 electron. A positive imbalance makes Vzz more positive, but uneven p orbitals, which aren't counted, often outweigh it.", "Where the asymmetry is near 1, Vzz's sign and axis say little.", "The remaining notes are on the crystal's structure and ground state.", "The magnetic order is undecided, since the lowest states are too close to rank with confidence."]}, "run_times": {"this_property": ["r²SCAN single point with electric field gradients (14 atoms, 144 k-points, spin-polarised): 66 s on 4 vCPUs (Intel Xeon).", "r²SCAN single point (14 atoms, 144 k-points, spin-polarised): 67 s on 4 vCPUs (Intel Xeon).", "Together these used 8.9 vCPU-minutes."]}}